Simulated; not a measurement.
{"property": "XPS core-level shifts at a defect", "host": "hexagonal La₂O₃", "formula": "La2O3", "space_group": "P-3m1", "defect": "F on a site of O next to Si on a site of La", "symbol": "F_O–Si_La(0)", "charge": 0, "series": ["Core-level shifts of Si in hexagonal La₂O₃", "Core-level shifts of F in hexagonal La₂O₃", "Core-level shifts of the host's atoms around a guest on a site of O next to Si on a site of La in hexagonal La₂O₃"], "method": "Every value is calculated by DFT, and not measured, in the plane-wave PAW program VASP 6.6.1. The cell has 120 sites, on a lattice from r²SCAN in our DFT code, with one mean-value k-point, a cutoff of 410 eV and the PAW files F, La, O and Si_GW. The start is the lowest state of this charge in an earlier search of many sites, shapes and spins, in r²SCAN and HSE06. Its relaxation is in the meta-GGA r²SCAN, as a closed shell. That state's bonds, charges and core levels are used to choose at most three atoms, within 5.5 Å of the defect. On that structure, r²SCAN, the screened hybrid HSE06 and the GGA PBEsol give each one's binding energy as the difference of two total energies (ΔSCF), without and with a whole core hole. Its electron leaves the cell, the valence electrons relax, and the atoms and the other core electrons are held. The hole has no spin, and there is no spin–orbit coupling. Such an energy holds a constant of the PAW file, so only its shift is given, from a reference in the same supercell. Our own code aligns each cell with the perfect one by its far atoms' core levels, and takes out the potential of a charged defect's images, as Kumagai and Oba's point charges (Phys. Rev. B 89, 195205) in the crystal's calculated static permittivity. Bader charges are from critic2, with the smooth valence density summed in the whole density's basins, so they can differ from all-electron ones. The warm-ups start from neutral atoms' density, which in a charged cell draws a harmless warning from VASP's mixer (BRMIX).", "definitions": "A positive shift is to a higher binding energy. It's that between two peaks of one sample, with one Fermi level, in the limit of few defects. A defect that moves the Fermi level also moves all the peaks together, which isn't counted. A charged defect's own potential is counted, with no screening by free carriers or by a nearby defect of the other sign. The initial-state part is from the Kohn–Sham core level in the ground state, and the screening part is the rest, which is negative where the electrons screen the hole better than at the reference. The final state is the one that an SCF with a closed shell reached, and there are no satellites, widths or intensities. Few atoms lie beside a dilute defect, so a shift doesn't show that its peak could be seen. A small v is a vacancy.", "lab_check": "This method missed its lab check, whose mark was a mean miss of 25%. On 36 shifts of a host's atom with one or two known bonds changed, r²SCAN's mean miss was 0.63 eV, or 56% of the measured shifts' mean size (59% in HSE06 and 52% in PBEsol). Of the 34 that were measured at 0.3 eV or more, it gave 33 the right sign and 1 almost no shift, but it gave the smaller shift of Si–H in silicon the wrong sign. All are lines of O, C, Si, Ge or As, so no metal's line was checked, and none was measured at a lone defect in a bulk crystal. They are of the same bond at a surface, at an interface or in a film, where its strain, screening and charge differ. Our shift was too large in 13 of the 14 where our defect was charged (mostly O–H), and too small in 15 of the 22 where it was neutral. On 6 shifts between two forms of a guest, mostly in heavily doped or implanted samples, r²SCAN's mean miss was 2.55 eV (89%), with every sign right. Most of that miss is from two shifts in SiO₂ between forms of opposite charge, which it made about 2.5 times too large.", "known_error": "In our tests in r²SCAN, a cell about twice as large moved 35 shifts at 16 charged defects by a mean 0.02 eV (1.5% of their mean size) and at most 0.08, and 12 shifts at 6 neutral ones by a mean 0.04 eV (6%) and at most 0.15, at a deep defect in silicon. A cutoff of 600 eV with harder PAW files for the light elements moved 20 shifts by a mean 0.01 eV (0.7%). Like atoms' core levels in the perfect cells differ by up to 0.04 eV, and mostly by under 0.01, so a shift of under 0.1 eV means little. Searching 61 defects again, with three times the random moves, found a lower state at 7 of their 183 stable charges (4%).", "notes": ["In our tests on a few gas molecules, the frozen core of this PAW file for Si made Si 2p shifts about 10% larger than all-electron ΔSCF's in PySCF with bonds to F or Cl, and about 20% with bonds to O."], "lines": [{"line": "Si 2p", "atom": "Si1", "which": "the defect's own Si", "neighbours_in_r²SCAN": "3 O at 1.72 to 1.82 Å", "Bader_charge_in_r²SCAN_e": 1.78, "against": "the line of Si_La(+1) in the same crystal", "shift_eV": {"r²SCAN": -1.6, "HSE06": -1.56, "PBEsol": -1.35}, "agreement_between_methods": "The three methods agree on the sign. They span 0.25 eV, or 17% of their mean size.", "parts_in_r²SCAN_eV": {"initial_state": -1.01, "screening": -0.59}, "alignment_and_images_included_in_r²SCAN_eV": -0.07, "reference_sites_in_r²SCAN": [{"neighbours": "4 O at 1.65 to 1.68 Å", "Bader_charge_e": 3.15}]}, {"line": "F 1s", "atom": "F2", "which": "the defect's own F", "neighbours_in_r²SCAN": "3 La at 2.46 to 2.50 Å and 3 O at 2.80 to 3.08 Å", "Bader_charge_in_r²SCAN_e": -0.83, "against": "the line of F_O(+1) in the same crystal", "shift_eV": {"r²SCAN": -0.71, "HSE06": -0.71, "PBEsol": -0.61}, "agreement_between_methods": "The three methods agree on the sign. They span 0.10 eV, or 15% of their mean size.", "parts_in_r²SCAN_eV": {"initial_state": -0.73, "screening": 0.02}, "alignment_and_images_included_in_r²SCAN_eV": -0.24, "reference_sites_in_r²SCAN": [{"neighbours": "6 La at 2.81 to 2.82 Å and 6 O at 3.08 Å", "Bader_charge_e": -0.86}]}, {"line": "O 1s", "atom": "O3", "which": "the O whose bonds the defect changes most, or one of several such, which is on or near a site of its own, 1.7 Å from the nearest part of the defect", "neighbours_in_r²SCAN": "1 Si at 1.72 Å and 3 La at 2.51 to 2.75 Å", "Bader_charge_in_r²SCAN_e": -1.55, "against": "the line of O on the same kind of site in the perfect crystal", "shift_eV": {"r²SCAN": 0.68, "HSE06": 0.67, "PBEsol": 0.6}, "shift_from_the_mean_line_of_all_its_sites_eV": {"r²SCAN": 0.81, "HSE06": 0.8, "PBEsol": 0.73}, "agreement_between_methods": "The three methods agree on the sign. They span 0.08 eV, or 12% of their mean size.", "parts_in_r²SCAN_eV": {"initial_state": 0.46, "screening": 0.22}, "alignment_and_images_included_in_r²SCAN_eV": -0.11, "reference_sites_in_r²SCAN": [{"share": 0.33, "neighbours": "6 La at 2.73 Å", "Bader_charge_e": -1.44, "shift_from_the_mean_eV": -0.26}, {"is_this_atom's": true, "share": 0.67, "neighbours": "4 La at 2.37 to 2.45 Å", "Bader_charge_e": -1.36, "shift_from_the_mean_eV": 0.13}]}], "structure_in_r²SCAN": {"shape": "One Si lies 0.94 Å from a 7-fold site of La, with 3 O at 1.72 to 1.82 Å. One F lies on a 4-fold site of O, with 3 La at 2.46 to 2.50 Å and 3 O at 2.80 to 3.08 Å. Those two atoms are 3.31 Å apart. Of the host's other atoms, these have drawn together: O–La from 3.68 to 2.66 Å. The site of O that holds F is of kind 2 of 2, which has 4 La at 2.37 to 2.45 Å in the perfect crystal.", "largest_force_eV_per_Å": 0.04, "triplet_above_the_closed_shell_at_this_structure_and_k_point_eV": 2.4, "nearest_and_most_shifted_atoms": {"columns": "atom, x, y and z (Å from the defect's middle), Bader charge (e), and initial-state shift (eV; F 1s, La 3d, O 1s and Si 2p) from its own site in the perfect crystal, or for one of the defect's own atoms from its reference", "rows": ["Si1 -1.355 -0.782 0.540 +1.78 -1.01", "F2 1.355 0.782 -0.540 -0.83 -0.73", "O3 -2.284 0.307 -0.420 -1.55 +0.46", "O4 -0.882 -2.125 -0.431 -1.55 +0.44", "O5 -2.698 -1.568 1.476 -1.55 +0.69", "La6 3.344 -0.439 0.223 +2.12 +0.13", "La7 1.288 3.123 0.208 +2.12 +0.14", "La8 1.450 0.805 -3.036 +2.10 +0.13", "O9 3.302 -0.354 -2.205 -1.36 +0.01", "O10 1.350 3.020 -2.249 -1.37 +0.02", "O11 3.234 1.870 1.641 -1.44 +0.08", "La12 -0.531 -2.541 3.148 +2.07 +0.11", "La13 -4.617 -0.413 0.169 +2.09 -0.04", "La14 -2.646 -3.812 0.156 +2.09 -0.03", "La15 -2.511 0.837 3.194 +2.07 +0.12", "O16 1.744 -1.701 1.746 -1.40 -0.31", "O17 -0.600 2.395 1.738 -1.40 -0.29", "O18 -0.555 -0.323 -3.225 -1.35 -0.27", "La19 3.365 -2.646 3.214 +2.08 -0.39", "La20 -0.606 4.258 3.238 +2.08 -0.36"]}, "references": {"F_O(+1)": "One F lies on a 6-fold site of O, with 6 La at 2.81 to 2.82 Å and 6 O at 3.08 Å. The site of O that holds F is of kind 1 of 2, which has 6 La at 2.73 Å in the perfect crystal.", "Si_La(+1)": "One Si lies 0.91 Å from a 7-fold site of La, with 4 O at 1.65 to 1.68 Å."}, "primitive_cell_Å": ["3.9352 0.0000 0.0000", "-1.9676 3.4080 0.0000", "0.0000 0.0000 6.1270"], "supercell_matrix": [[2, 4, 0], [2, -2, 0], [-1, -2, -2]], "nearest_image_Å": 13.6}, "run_times": ["r²SCAN relaxation in VASP, with core levels and a triplet's single point, 3 runs (120 atoms): 2,659 to 4,533 s each on 16 vCPUs (AMD EPYC, Intel Xeon).", "r²SCAN relaxation of the perfect cell in VASP, with core levels (120 atoms): 1,021 s on 16 vCPUs (AMD EPYC).", "r²SCAN single point in VASP, and its Bader charges in critic2, 4 runs (120 atoms): 353 to 1,500 s each on 16 vCPUs (AMD EPYC).", "r²SCAN single points without a core hole and with each, in VASP, from a semilocal warm-up, 4 runs (120 atoms): 1,873 to 3,228 s each on 16 vCPUs (AMD EPYC, Intel Xeon).", "HSE06 single point without a core hole, in VASP, from a semilocal warm-up, 4 runs (120 atoms): 1,098 to 1,659 s each on 16 vCPUs (AMD EPYC, Intel Xeon).", "HSE06 single point with a core hole, in VASP, from a semilocal warm-up, 7 runs (120 atoms): 1,027 to 3,498 s each on 16 vCPUs (AMD EPYC, Intel Xeon).", "PBEsol single points without a core hole and with each, in VASP, from a semilocal warm-up, 4 runs (120 atoms): 431 to 1,007 s each on 16 vCPUs (AMD EPYC, Intel Xeon).", "PBEsol single point without a core hole, in VASP, from a semilocal warm-up (120 atoms): 292 s on 16 vCPUs (AMD EPYC)."]}